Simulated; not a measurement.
{"formula": "Zr6Sn2O", "space_group": "P4/mnc", "property": "Bader charges", "method": {"name": "r²SCAN, with Bader's analysis of the density", "program": "our DFT code", "known_error": "In our tests on over 100 crystals, our DFT code's and VASP's mean charges of an element differed by 0.01 e in the median, and by about 0.3 e at most, in perchlorates, where our DFT code's match a calculation with all the electrons."}, "notes": ["A Bader charge is not an oxidation state: in a salt it's usually smaller, and in an alloy it also counts how the atoms share the space.", "Our own script averages the atoms' charges, and gives any maximum of the density on a bond between two like atoms of a non-metal or metalloid to those atoms.", "Electrons between the atoms, as in an electride, count as an atom's unless the density has a maximum there.", "The values leave out spin–orbit coupling."], "values": {"mean_charges_e": {"Zr": 0.79, "Sn": -1.62, "O": -1.52}, "mean_basin_volumes_Å3": {"Zr": 18.3, "Sn": 30.0, "O": 10.6}}, "structure": {"cell": {"a": 6.134, "c": 9.603}, "sites": [["Zr", "4e", 0, 0, 0.249], ["Zr", "8h", 0.2241, 0.2894, 0], ["Sn", "4d", 0, 0.5, 0.25], ["O", "2a", 0, 0, 0]], "relaxed_in": "r²SCAN", "starting_structure": "a calculated one from the Alexandria database"}, "ground_state": {"method": "r²SCAN", "program": "our DFT code", "energy_above_hull_meV_per_atom": 120, "magnetic_order": "none"}, "run_times": {"this_property": ["Our DFT code, r²SCAN single point with Bader charges (18 atoms, 256 k-points): 17 s on 16 vCPUs (AMD EPYC)."]}}